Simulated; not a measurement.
{"formula": "Y2Zn3Ga", "space_group": "Pmm2", "property": "orbital make-up of the electronic states", "method": {"name": "r²SCAN, with Löwdin's projections of the states", "program": "our DFT code", "known_error": "In our tests on 61 crystals, our DFT code and VASP agreed within 0.05 eV on a centre and 1 point on a share nine times in ten, but another choice of orbitals often changes a share by 10 to 60% of itself, and typically moves a centre by 0.1 eV, or by 0.3 for an early metal's d and 0.7 for a metal's p."}, "notes": ["Our DFT code projects the states on free atoms' orbitals, made orthogonal by Löwdin's method, and our own script averages over energy, so counts and shares are approximate.", "A shell's centre is the mean energy of the middle 80% of its filled states, over all its element's atoms, and its marks are the means around their 10% and 90% points. Its count includes its share of the bonds, so a formally empty shell has one too.", "In our tests against measurement (in arXiv:1505.05245 and arXiv:2007.11150), r²SCAN put the d states of Zn and Cd 1.6 to 3.2 eV too high.", "Energies are from the Fermi level, and states are counted down to −17 eV. A shell may have gaps between its marks, so its centre is a mean and needn't be a level. Weight in a distant band can pull a mark far out, and the centre too.", "Densities of states are of both spins, and are converged to about 5%, except beside narrow peaks and in dips. Those at the Fermi level are averaged over about 0.1 eV, so beside a steep edge they take in its tail.", "The rest of the states lies in shells that aren't named, such as most elements' outer s, or in no orbital, as between the atoms. Most metals' empty p shells aren't projected on, so their neighbours' counts and shares take in part of that weight.", "The d shell of Y is wide enough to take in part of the neighbours' states, so its weight in the filled states and at the Fermi level can be too high."], "structure": {"cell": {"a": 3.613, "b": 4.379, "c": 7.594}, "sites": [["Y", "1a", 0, 0, 0], ["Y", "1b", 0, 0.5, 0.4995], ["Zn", "1c", 0.5, 0, 0.3318], ["Zn", "1c", 0.5, 0, 0.6632], ["Zn", "1d", 0.5, 0.5, 0.1697], ["Ga", "1d", 0.5, 0.5, 0.8344]], "relaxed_in": "r²SCAN", "starting_structure": "a calculated one from the Alexandria database"}, "values": {"filled_shells": {"Y 4d": {"electrons_per_atom": 2.5, "centre_eV": -1.99, "lower_mark_eV": -6.0, "upper_mark_eV": -0.2}, "Zn 3d": {"electrons_per_atom": 9.9, "centre_eV": -7.32, "lower_mark_eV": -7.7, "upper_mark_eV": -6.9}, "Ga 4s": {"electrons_per_atom": 1.3, "centre_eV": -6.58, "lower_mark_eV": -8.4, "upper_mark_eV": -2.9}, "Ga 4p": {"electrons_per_atom": 2.9, "centre_eV": -2.26, "lower_mark_eV": -5.8, "upper_mark_eV": -0.6}}, "states_at_the_fermi_level_per_eV_per_atom": 0.57, "mean_states_per_eV_per_atom_in_ranges_from_the_fermi_level": {"−1.5 to 0 eV": 0.58, "−0.3 to 0 eV": 0.56, "0 to 0.3 eV": 0.64, "0 to 1.5 eV": 0.45}, "shares_at_the_fermi_level_percent": {"Y 4d": 67, "Ga 4p": 10, "Zn 3d": 1, "the rest": 21}, "states_at_the_fermi_level_per_eV_per_atom_of_its_element": {"Y 4d": 1.15, "Zn 3d": 0.016, "Ga 4s": 0.013, "Ga 4p": 0.33}}, "ground_state": {"method": "r²SCAN", "program": "our DFT code", "energy_above_hull_meV_per_atom": 21, "magnetic_order": "none"}, "notes_on_the_results": {"notes": ["Within 1.5 eV of the Fermi level the density of states, per eV and atom and averaged over about 0.1 eV, is highest (0.66) at +0.20 eV. Within 1.5 eV of the Fermi level it is lowest (0.35) at +1.00 eV."]}, "run_times": {"this_property": ["Our DFT code, r²SCAN single point with density of states (6 atoms, 400 k-points, 2,430-point k-mesh for the density of states): 27 s on 16 vCPUs (AMD EPYC)."]}}